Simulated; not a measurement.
{"formula": "CoPt", "space_group": "P4/mmm", "property": "magnetocrystalline anisotropy and orbital moments", "method": {"name": "r²SCAN with spin–orbit coupling, in the projected form, by second variation, summed by tetrahedra", "program": "dft", "known_error": "On 20 ferromagnetic metals in our tests, given their measured structures and orders, it had the measured easy direction for 16 and the anisotropy constant within a factor of two for 10, but another order can reverse its sign. r²SCAN has no unique form for spins that can tilt. On 60 random magnets with small cells, in the DFT code but with smearing, older PAW data and coarser k-meshes, the spin–orbit part in its multicollinear form, which we trust less, differed from the projected form's by a median of 21%, and had the other sign for 6. In the projected form, second variation came within 10% of self-consistent runs for 56 of the 58 of those that had both."}, "notes": ["The anisotropy field is 2K/M, the magnetic hardness is √(K/μ₀M²), and the bound on the energy product is for a coercivity as large as that field.", "With so heavy an element, second variation can be a third off a self-consistent result.", "The anisotropy is for 0 K, and includes the dipolar energy. We haven't tested the orbital moments against measurements.", "The remaining notes are on the crystal's structure and ground state.", "r²SCAN puts the magnetic metals Cr, Fe and Co too low in energy beside many of their compounds, so one that has been made can seem unstable, most of all where that element is among its competing phases.", "r²SCAN can give a metal moments that are too large, or that the real one lacks, and can choose the wrong order."], "values": {"anisotropy_constant_MJ_per_m3": 4.1, "anisotropy_energy_meV_per_magnetic_atom": 0.68, "easy_axis": "c", "direction_is_clear_of_the_k_point_error": true, "anisotropy_field_T": 9.6, "magnetic_hardness_parameter": 2.13, "bound_on_the_energy_product_kJ_per_m3": 227, "spin_magnetisation_T": 1.07, "orbital_moments_μB": {"spins along c": {"Co": 0.107, "Pt": 0.081}, "spins along a": {"Co": 0.082, "Pt": 0.087}}}, "measured": ["The measured direction of the moments is along c, on an epitaxial film (quoted by Wiedwald et al., Beilstein Journal of Nanotechnology, 2010).", "The measured magnetocrystalline anisotropy constant is 4.9 MJ/m³ (quoted by Dannenberg et al., arXiv:0909.0420, 2009).", "A measured direction is that of the real order, which may not be the calculated one, and can change with temperature.", "Measured: net moment 1.2 μB/atom."], "structure": {"cell": {"a": 2.675, "c": 3.732}, "sites": [["Co", "1a", 0, 0, 0], ["Pt", "1d", 0.5, 0.5, 0.5]], "relaxed_in": "r²SCAN", "starting_structure": "a measured one from the Crystallography Open Database"}, "ground_state": {"method": "r²SCAN", "program": "dft", "energy_above_hull_meV_per_atom": 3, "magnetic_order": "ferromagnetic"}, "notes_on_the_results": {"notes": ["Spin–orbit coupling is added to the collinear state by second variation. In r²SCAN the spin moments within atomic spheres are Co 2.20, Pt 0.38 μB. The magnetic atoms are taken to be those of Co.", "The easy axis is c. Spins at right angles to it, along a, cost 0.68 meV per magnetic atom more, so K = 4.10 MJ/m³, to within about 0.29 from the k-points and how they are summed.", "In meV per magnetic atom, the energy along a less that along c is made of +0.75 from spin–orbit coupling in second variation with smearing, −0.05 from removing the smearing and −0.02 from the dipolar fields between the atoms (without a sample's shape). Half the change in each element's spin–orbit energy is Co −0.28, Pt +1.02. That splits what two elements cause together equally between them, and would add up to the first part if second order were exact.", "Orbital moments are means over a site's atoms, projected on orthogonalised (Löwdin) atomic orbitals, in second variation, and positive where parallel to the atom's spin.", "The dipolar part is summed over the spin density of the run without spin–orbit coupling. It leaves out each atom's field on itself, taking an atom to be all the points that lie nearest to it.", "In its projected form, r²SCAN sees the spin density only along the direction that is being tested, so a tilt of the spins away from that direction has no exchange field.", "The finest k-mesh has 37,044 points. The directions' energies are summed on it by tetrahedra, which have no smearing but converge more slowly with the k-mesh. The density, the spin and orbital moments and the elements' shares have a Gaussian smearing of 0.1 eV. The PAW data and the cutoff, of 627 eV, are the defaults of the DFT code."]}, "run_times": {"this_property": ["r²SCAN single point (2 atoms, 1,372 k-points, spin-polarised): 23 s on 4 vCPUs (Intel Xeon).", "NumPy and SciPy, dipolar sum over the spin density: 2 s on 4 vCPUs (Intel Xeon).", "r²SCAN single point with force-theorem magnetic anisotropy, continued from the converged state, 2 runs (2 atoms, 1,372 k-points, spin-polarised): 1.8 min (10,976-point k-mesh for the non-self-consistent bands) and 2.9 min (37,044-point k-mesh for the non-self-consistent bands) on 4 vCPUs (Intel Xeon).", "Together these used 21 vCPU-minutes."]}}